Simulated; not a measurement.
{"formula": "Ca2AuGa4Al3", "space_group": "P-4m2", "property": "relaxed structure and formation energy", "method": {"name": "r²SCAN", "program": "dft", "known_error": "On alloys and other crystals with few anions or none in our tests, it missed measured formation enthalpies by 0.05 eV per atom and volumes by 1.5% on average. Its competing phases and elements may have used any of our builds. Put on one zero, their energies agreed within 0.13 meV per atom in nine of ten, but about one magnetic run in fifty ended in another state."}, "notes": ["A learned potential took the relaxation's first steps, and DFT finished it. No distortion of lower symmetry was looked for, except any that an order of spins or orbitals brings, so the crystal may be unstable against one.", "The values with spin–orbit coupling rest on a further run, with no atom moved. All the others leave it out.", "The hull is built from a list of measured and predicted phases of these elements, in the same method. Most of those were relaxed by a learned potential and then loosely by DFT, which in a few left the potential's cell as it was.", "In our tests the cohesive energies of 22 transition metals missed by 0.4 eV per atom on average, and a compound carries its elements' errors in proportion.", "The states at the Fermi level are averaged over about 0.1 eV.", "A label such as Ga1 counts that element's sites, in the structure's order.", "The formation energy is relative to fcc Ca, fcc Au, α-Ga and fcc Al.", "Our list of phases has no other structure of this formula, so none was compared."], "values": {"formation_energy_eV_per_atom": -0.43, "energy_above_hull_meV_per_atom": 87, "cohesive_energy_eV_per_atom": 3.4, "band_gap_eV": 0.0, "states_at_fermi_level_per_eV_per_atom": 0.22, "unenhanced_sommerfeld_coefficient_mJ_per_K2_per_mol_of_atoms": 0.51, "density_g_per_cm3": 5.31, "volume_Å3_per_atom": 19.91, "magnetic_order": "none", "formation_energy_with_spin_orbit_eV_per_atom": -0.435, "band_gap_with_spin_orbit_eV": 0.0, "states_at_fermi_level_with_spin_orbit_per_eV_per_atom": 0.22, "dimensions_of_bonding": 3, "is_polar": false, "nearest_neighbours_Å": {"Ga–Al": 2.49, "Au–Ga": 2.62, "Ca–Ga": 3.22}, "neighbours": {"Ca": "8 Ga (4 at 3.22 and 4 at 3.53 Å), 6 Al (4 at 3.27 and 2 at 3.45 Å) and 2 Au at 3.45 Å", "Au": "4 Ga at 2.62 Å, 4 Al at 3.00 Å and 4 Ca at 3.45 Å [distorted cuboctahedron]", "Ga1 and Ga2": "4 Al at 2.60 Å, 4 Ga at 3.00 Å and 4 Ca at 3.53 Å [distorted cuboctahedron]", "Ga3": "3 Al (1 at 2.49 and 2 at 2.62 Å), 2 Au at 2.62 Å and 4 Ca at 3.22 Å", "Al1": "4 Ga at 2.62 Å, 4 Au at 3.00 Å and 4 Ca at 3.45 Å [distorted cuboctahedron]", "Al2": "5 Ga (1 at 2.49 and 4 at 2.60 Å) and 4 Ca at 3.27 Å"}, "lowest_mixture_of_other_formulas": [{"formula": "CaGa2", "space_group": "P6_3/mmc", "share_of_atoms": 0.45, "formation_energy_eV_per_atom": -0.601, "structure_is_from": "the Materials Project"}, {"formula": "AuAl2", "space_group": "Fm-3m", "share_of_atoms": 0.3, "formation_energy_eV_per_atom": -0.483, "structure_is_from": "the Materials Project"}, {"formula": "CaGa2Al2", "space_group": "I4/mmm", "share_of_atoms": 0.25, "formation_energy_eV_per_atom": -0.405, "structure_is_from": "the Materials Project"}], "energy_above_that_mixture_meV_per_atom": 87}, "structure": {"cell": {"a": 4.241, "c": 11.073}, "sites": [["Ca", "2g", 0, 0.5, 0.2456], ["Au", "1a", 0, 0, 0], ["Ga", "1c", 0.5, 0.5, 0.5], ["Ga", "1d", 0, 0, 0.5], ["Ga", "2g", 0, 0.5, 0.8604], ["Al", "1b", 0.5, 0.5, 0], ["Al", "2g", 0, 0.5, 0.6356]], "relaxed_in": "r²SCAN", "before_relaxation": {"source": "a calculated one from the Alexandria database", "space_group": "P-4m2", "cell": {"a": 4.287, "c": 11.121}, "sites": [["Ca", "2g", 0, 0.5, 0.246], ["Au", "1a", 0, 0, 0], ["Ga", "1c", 0.5, 0.5, 0.5], ["Ga", "1d", 0, 0, 0.5], ["Ga", "2g", 0, 0.5, 0.8606], ["Al", "1b", 0.5, 0.5, 0], ["Al", "2g", 0, 0.5, 0.6358]]}}, "notes_on_the_results": {"notes": ["No moments survive from a start with parallel spins."]}, "run_times": {"relaxation_and_ground_state": ["The learned potential PET-MAD, first guess at the structure, which DFT may not use (10 atoms): 9 s on 4 vCPUs (AMD EPYC).", "r²SCAN single point, 4 runs (10 atoms): from 7 s (196 k-points, light settings) to 26 s (432 k-points) on 4 vCPUs (AMD EPYC), summing to 63 s.", "r²SCAN relaxation (10 atoms, 196 k-points, 6 steps): 9 s on 16 vCPUs (AMD EPYC).", "r²SCAN single point with band energies (10 atoms, 256 k-points, bands at 121 k-points): 10 s on 16 vCPUs (AMD EPYC).", "r²SCAN single point with density of states (10 atoms, 147 k-points, 1,176-point k-mesh for the density of states): 7 s on 16 vCPUs (AMD EPYC).", "r²SCAN+SOC single point with density of states (10 atoms, 147 k-points, 1,176-point k-mesh for the density of states): 27 s on 16 vCPUs (AMD EPYC).", "Together these used 19 vCPU-minutes."]}}